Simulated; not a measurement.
{"formula": "Hf2TaPd", "space_group": "P4/mmm", "property": "Bader charges", "method": {"name": "r²SCAN, with Bader's analysis of the density", "program": "our DFT code", "known_error": "In our tests on over 100 crystals, our DFT code's and VASP's mean charges of an element differed by 0.01 e in the median, and by about 0.3 e at most, in perchlorates, where our DFT code's match a calculation with all the electrons."}, "notes": ["A Bader charge is not an oxidation state: in a salt it's usually smaller, and in an alloy it also counts how the atoms share the space.", "Our own script averages the atoms' charges, and gives any maximum of the density on a bond between two like atoms of a non-metal or metalloid to those atoms.", "Electrons between the atoms, as in an electride, count as an atom's unless the density has a maximum there.", "The values leave out spin–orbit coupling."], "structure": {"cell": {"a": 3.248, "c": 7.177}, "sites": [["Hf", "2g", 0, 0, 0.2574], ["Ta", "1c", 0.5, 0.5, 0], ["Pd", "1d", 0.5, 0.5, 0.5]], "relaxed_in": "r²SCAN", "starting_structure": "a calculated one from the Alexandria database"}, "values": {"mean_charges_e": {"Hf": 1.09, "Ta": -0.76, "Pd": -1.42}, "mean_basin_volumes_Å3": {"Hf": 15.6, "Ta": 22.6, "Pd": 21.9}}, "ground_state": {"method": "r²SCAN", "program": "our DFT code", "energy_above_hull_meV_per_atom": 56, "magnetic_order": "none"}, "run_times": {"this_property": ["Our DFT code, r²SCAN single point with Bader charges (4 atoms, 2,700 k-points): 23 s on 4 vCPUs (AMD EPYC)."]}}